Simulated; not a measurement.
{"formula": "Ba2Zr7O16", "space_group": "R-3", "property": "point defect", "of": {"defect": "F on O's site", "site": ["O", "18f", 0.0054, 0.2693, 0.9551]}, "method": {"name": "r²SCAN supercell at one k-point, searched from several starting structures in PBEsol, corrected for its size, and set against HSE06's band edges", "program": "VASP 6.6.1, with our DFT code for the band edges and the permittivity, and pydefect 0.10.1 for the correction"}, "notes": ["The remaining notes are on the crystal's structure and ground state.", "The gap in r²SCAN is typically 20 to 30% too narrow, by our tests."], "caution": "Some of these results are doubtful; see the notes after them.", "structure": {"cell": {"a": 6.479, "c": 27.197}, "sites": [["Ba", "6c", 0, 0, 0.3337], ["Zr", "3a", 0, 0, 0], ["Zr", "18f", 0.0021, 0.3689, 0.8837], ["O", "6c", 0, 0, 0.2342], ["O", "6c", 0, 0, 0.4315], ["O", "18f", 0.0054, 0.2693, 0.9551], ["O", "18f", 0.0132, 0.2889, 0.1374]], "relaxed_in": "r²SCAN", "starting_structure": "a calculated one from the Materials Project"}, "values": {"host_band_gap_eV": 5.42, "stable_charges": [1, 0], "further_charges_may_be_stable": true, "transition_levels": [{"charges": "+1/0", "above_valence_band_eV": null, "below_conduction_band_eV": null}], "formation_energy_with_fermi_level_at_valence_band_top_eV": {"+1": -3.97, "0": null}, "formation_energy_with_fermi_level_in_mid_gap_eV": -1.26, "growth_for_these_energies": {"favours_the_defect": "most", "chemical_potentials_from_elements_at_0_K_eV": {"F": -5.61, "O": -5.42}, "in_equilibrium_with": ["the phases into which the crystal would decompose, in its place", "solid BaZrO₃ from the Materials Project", "solid BaF₂ from the Materials Project", "solid ZrO (structure by analogy)"]}, "unpaired_electrons": {"+1": 0, "0": 1}}, "ground_state": {"method": "r²SCAN", "program": "our DFT code", "energy_above_hull_meV_per_atom": 34, "magnetic_order": "none"}, "notes_on_the_results": {"notes": ["Charges from +1 to −1 were calculated, in a supercell of 75 atoms whose images lie 9.8 Å apart. There, at one mean-value k-point, away from Γ, VASP relaxed twelve defect structures with PBEsol, and then, with r²SCAN, the best at each charge that the defect held. A relaxation stops, often at its first step in the second functional, once it is predicted to gain under 4 meV more in the first or 8 meV in the second, and that gain is counted. One that runs out of steps may have up to 50 meV left. The size correction (after Kumagai and Oba) uses a static permittivity of 21 to 24 by axis. Of three sites it is on the one that is lowest at a charge of +1, by 0.38 and 0.60 eV in PBEsol. Its other charges were started only there, and on another site its levels may differ. Of the four sites that O has, only three were calculated.", "Aligned by the mean electrostatic potential, HSE06's valence-band top lies 0.71 eV below r²SCAN's, and its conduction-band bottom 0.41 eV above r²SCAN's, whose gap is 4.30 eV with the supercell's settings. Unless it is said below, a deep level stays put while those edges move, so its depth changes by that edge's shift.", "It isn't known whether the defect can turn negative.", "At a charge of +1, it has 2 Zr at 2.22 to 2.27 Å and 2 Ba at 2.73 to 2.76 Å, where O had 2 Zr at 2.05 to 2.12 Å and 2 Ba at 2.68 to 2.71 Å. At a charge of 0 the defect has the localised electron. 45% of its orbital is on one Zr, with 14% on another Zr nearby. The first Zr's 6 bonds to O, of 2.05 to 2.26 Å, change by between −0.02 and +0.08 Å, and its bond to F, of 2.22 Å, lengthens by 0.07 Å.", "These energies put the crystal 34 meV per atom above its competing phases of other formulas, so it is taken as level with them, which narrows the chemical potentials' range or fixes them.", "The following capture's numbers are only for information, and aren't settled, since the energy of one of its two charges isn't. At a charge of 0 the defect can capture a hole from the valence-band top, which frees 4.85 eV. The atoms then move, by 1.8 amu^½ Å in mass-weighted distance, and give 0.98 eV to phonons, so the emission peaks at 3.87 eV. Of that relaxation, 0.29 eV is the correction for the cell's size, mostly for the ions' polarisation beyond it. The motion and its forces are only those within the cell. By the forces that set off that motion, the phonons' mean energy is 63 meV, and so the Huang–Rhys factor is 16. That makes the band 0.58 eV wide at half its height in the cold, and 0.64 eV at 300 K. The two states' parabolas cross 3.8 eV up, which is the classical barrier to capture without light. Any error in HSE06's gap passes into these energies.", "At a charge of −1 the extra electrons spread widely from each of the search's usual starting structures that settled in PBEsol, whose conduction band lies too low. So four distorted starting structures were relaxed again at a k-point where that band lies 0.10 eV higher. None gave a settled structure with those electrons localised in the gap. A DX centre isn't ruled out.", "At a charge of 0 the electron is loosely trapped. In our tests such ones came out up to 1.1 eV deeper than in HSE06, so that charge's energy and levels aren't settled.", "These numbers aren't settled, and are only for information. With the Fermi level at the valence-band top, the formation energy came out at 0.88 eV at a charge of 0. A localised carrier's energy is from an orbital of the distorted cell without it, and moves with its band edge from r²SCAN to HSE06. Counted from the valence-band top, the runs put the level (+1/0) at 4.85 eV.", "F₂ and O₂ are taken as no richer than at 1000 K and 1 bar, and all else is at 0 K. With the Fermi level less than 3.97 eV above the valence-band top its energy is below zero, so it would form until it had pushed the Fermi level back.", "Only the nearest neighbours are listed, so longer bonds may be left out. HSE06 often makes so wide a gap too narrow, by a few tenths of an eV or, in the widest, by over 2 eV, so levels may lie further from one edge or both than is given, and one just inside the true gap may be missed. The edges' error also passes into the formation energies of charged states, and of those with a shallow or localised carrier."], "on_the_method": {"known_error": "Twenty donors' levels were 0.15 eV from measured ones on average, but the seven deeper than 0.1 eV were 0.4 off and the worst 1.4; formation energies were 0.5 eV off for Schottky and Frenkel pairs, nearly all in halides, and a like calculation of neutral oxygen vacancies was 0.8 eV off."}}, "run_times": {"this_property": ["Our DFT code, r²SCAN single point (25 atoms, 32 k-points): 13 s on 4 vCPUs (Intel Xeon Platinum 8259CL).", "Our DFT code, HSE06 single point with band energies (25 atoms, 25 k-points, bands at 4 k-points): 82 s on 16 vCPUs (AMD EPYC).", "Our DFT code, r²SCAN single point with band energies (25 atoms, 81 k-points, bands at 4 k-points): 16 s on 4 vCPUs (AMD EPYC).", "Our DFT code, r²SCAN DFPT Γ-point phonons, permittivity and Born charges with their ground state (25 atoms, 32 k-points, further k-points of its own for the field's response): 55 s on 16 vCPUs (Intel Xeon).", "pydefect, finite-size charge corrections, 15 runs: 2 to 4 s each on 4 vCPUs (AMD EPYC), summing to 43 s.", "Its runs, timed or not, include those on the perfect crystal, and any on an element, but not those behind its hull of competing phases."]}}